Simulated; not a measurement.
{"formula": "EuZn2P2", "space_group": "P-3m1", "property": "the elastic constants, and the bulk, shear and Young's moduli, in a hybrid", "method": {"name": "small strains in a hybrid, starting from the crystal as relaxed in B3LYP", "program": "dft", "run_in": "B3LYP", "as_run": ["The DFT code strained the relaxed crystal in B3LYP. Its stresses aren't corrected for its coarse k-mesh, since we make no such correction for a magnetic insulator."], "in_general": "The crystal is strained slightly along each independent direction, in the hybrid that relaxed it and its own magnetic order. Each cell's atoms are relaxed on a coarse k-mesh, and r²SCAN's change of stress on a fine one corrects for that, except in a magnetic or correlated insulator, or where a strain nearly closes r²SCAN's gap. The moduli are Hill's means at 0 K. The DFT code relaxes the crystal and each strained cell's atoms, and gives the stresses. Our own scripts combine them and fit the constants."}, "notes": ["The DFT code strained the relaxed crystal in B3LYP. Its stresses aren't corrected for its coarse k-mesh, since we make no such correction for a magnetic insulator."], "structure": {"cell": {"a": 4.147, "c": 7.126}, "sites": [["Eu", "1a", 0, 0, 0], ["Zn", "2d", "1/3", "2/3", 0.3678], ["P", "2d", "1/3", "2/3", 0.7286]], "relaxed_in": "B3LYP", "starting_structure": "a calculated one from the Materials Project"}, "values": {"bulk_modulus_in_GPa": 62, "shear_modulus_in_GPa": 44, "Young's_modulus_in_GPa": 106}, "notes_on_the_results": {"notes": ["Elastic constants in GPa (atoms relaxed under strains of about 1%, x along a and y in the plane of a and b): C₁₁ = 132, C₁₂ = 28.3, C₁₃ = 31.9, C₃₃ = 110, C₄₄ = 38.0, C₁₄ = 5.1.", "A polycrystal, by Hill's mean: bulk modulus 61.8 GPa, shear modulus 43.6 GPa, Young's modulus 106 GPa, Poisson's ratio 0.21."]}, "run_times": {"this_calculation": ["B3LYP relaxation in a fixed cell for the elastic constants, 5 runs (5 atoms, 144 k-points, spin-polarised): from 29 s (2 steps) to 57 s (3 steps) on 16 vCPUs, summing to 3.7 min."]}}